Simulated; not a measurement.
{"formula": "Zr2VZn", "space_group": "P4/mmm", "property": "optical response and colour of a metal", "method": {"name": "r²SCAN", "program": "dft", "known_error": "In our tests on 21 metals, its reflectance near 633 nm missed the measured one by 4 percentage points in the median, but by 19 to 28 in copper, TiN and AuAl₂, and in an earlier test by 38 in VN."}, "notes": ["The spectrum is that of independent particles, without local fields or spin–orbit coupling. The free electrons' damping isn't calculated, but taken as 0.1 eV. The transitions between bands are smeared by 0.1 eV, and their lifetimes, which would smooth peaks and dips, are left out.", "A reflectance is a flat surface's at normal incidence, and the colour is that of its mirror reflection in daylight. They and ε are means over polarisations. The film is free-standing and has that mean ε, and the sunlight is AM1.5G. The sphere is far smaller than the wavelength, and a value for a range is a mean over photon energy. The dip is the lowest clear local minimum from 390 to 750 nm, and its place is only rough.", "These are the figures of the magnetic order that is given, and can change much with that order. The plasma energy and colour can be far off if the moments are false.", "The lowest plasmon is taken as the first energy at which ε₁ rises through zero with an ε₂ under 2, or under 5 if that zero is sharp. The strongest peak of energy loss can lie far higher. Over 8 eV ε₁ often grazes zero, so the plasmon can be many eV wide, and another zero could have counted. Its energy hasn't been tested against measurement.", "The remaining notes are on the crystal's structure and ground state.", "r²SCAN can give a metal moments that are too large, or that the real one lacks, and can choose the wrong order."], "structure": {"cell": {"a": 3.363, "c": 6.706}, "sites": [["Zr", "2g", 0, 0, 0.253], ["V", "1c", 0.5, 0.5, 0], ["Zn", "1d", 0.5, 0.5, 0.5]], "relaxed_in": "r²SCAN", "starting_structure": "a calculated one from the Alexandria database"}, "values": {"unscreened_plasma_energy_of_free_electrons_eV": 2.27, "least_unscreened_plasma_energy_over_polarisations_eV": 2.05, "polarisation_of_plasmon_and_onset": "across c", "lowest_plasmon_eV": 15.96, "interband_onset_eV": null, "reflectance_percent": {"450 nm": 49, "550 nm": 49, "633 nm": 51, "650 nm": 52}, "permittivity_at_633_nm": {"ε1": 4.3, "ε2": 20}, "dip_in_reflectance": {"wavelength_nm": 470, "reflectance_percent": 48}, "interband_ε2": {"0.5 eV": 70, "0.75 eV": 45, "1 eV": 30, "1.25 eV": 23, "1.5 eV": 20, "2 eV": 19, "3 eV": 18, "5 eV": 8.8}, "colour_CIELAB": {"L*": 75, "a*": 1, "b*": 1, "C*": 1}, "sunlight_absorbed_by_an_opaque_piece_percent": 47, "daylight_through_a_10_nm_film_percent": 24, "width_of_hyperbolic_range_eV": 0.0, "absorption_of_a_small_sphere_in_water_um2_per_um3": {"400 to 700 nm": 12, "700 to 1350 nm": 5.4}, "mean_interband_ε2_from_800_to_2500_nm": 35}, "ground_state": {"method": "r²SCAN", "program": "dft", "energy_above_hull_meV_per_atom": 0, "magnetic_order": "antiferromagnetic"}, "notes_on_the_results": {"notes": ["The free electrons' plasma energy is 2.27 eV (2.4 across c and 2.0 along c). The plasmon is given for light polarised across c, where the crystal conducts best. That polarisation's ε₁ first rises through zero at 0.33 eV, but with an ε₂ of 105 that is too damped to count as a plasmon. The lowest zero that is sharp, or has little loss, is the plasmon at 15.96 eV.", "For light polarised across c, the ε₂ of the transitions between bands is already over 1 at 0.3 eV, the lowest energy that is looked at, so no onset is given. A clear window, in which it stays under 1 just above the plasmon, is looked for only where the plasmon lies under 5 eV.", "The absorption of a small sphere of it in water has no strong, clear peak between 0.5 and 5 eV, but rises to 61 μm² per μm³ by 5 eV. The sphere's plasmon needs ε₁ near −3.5 and a small ε₂.", "From 0.98 eV to 1.15 eV, ε₁ is negative for one polarisation and positive for another, and that is the widest of several such stretches. But to count as hyperbolic it has to be larger in size than ε₂ in both, and no such range is 0.05 eV wide. Within that stretch it comes nearest at 1.03 eV, where ε is −2.6 + 32i across c and 1.9 + 22i along c."]}, "run_times": {"this_property": ["r²SCAN single point with independent-particle optics (8 atoms, 1,568 k-points, 392-point k-mesh for the optics, 125 bands, k·p interpolation between the k-points, spin-polarised): 55 s on 16 vCPUs (Intel Xeon)."]}}